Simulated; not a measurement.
{"material": "amorphous Sb₄₂Se₃₅Te₂₃", "nominal_atomic_percent": {"Sb": 42.0, "Se": 35.0, "Te": 23.0}, "how_its_cells_were_made": "A learned potential (a NEP) cooled 6 melts of about 100 atoms (starting temperature 1200 K) at 0.7 to 2.1 K/ps, under 0.3 GPa, and another, PET-MAD, annealed them. VASP, in r²SCAN+rVV10 without spin, then relaxed each glass's atoms and volume at 0 K. The melts were cooled under a load, which was chosen to bring six trial glasses near their measured densities. So fast a quench leaves more disorder than a real glass has, and the composition may really crystallise or unmix.", "cell": "Number 5 of 6. One cell's values scatter about the glass's.", "atoms_in_the_cell": {"Sb": 42, "Se": 35, "Te": 23}, "structure": {"method": "A learned potential's quench, last relaxed in r²SCAN+rVV10 by our DFT code.", "cubic_cell_side_angstrom": 14.783, "positions_angstrom": {"Sb": [[12.6, 10.87, 1.13], [9.96, 12.56, 13.56], [0.78, 10.54, 11.83], [4.01, 3.8, 7.47], [8.56, 8.11, 2.55], [12.77, 0.92, 9.52], [11.98, 3.99, 6.47], [2.83, 9.87, 3.53], [1.74, 2.15, 4.6], [5.6, 2.17, 0.3], [13.65, 11.81, 10.07], [6.61, 10.89, 10.12], [9.1, 10.38, 4.37], [4.89, 6.49, 1.02], [2.51, 7.89, 14.78], [0.28, 4.95, 8.76], [7.08, 14.74, 5.91], [8.35, 14.76, 1.92], [4.54, 13.36, 1.81], [8.22, 6.91, 13.59], [14.16, 6.58, 12.35], [8.99, 1.53, 11.46], [4.16, 10.36, 7.17], [9.94, 8.85, 9.73], [5.94, 10.2, 14.74], [9.66, 12.3, 7.82], [10.86, 1.01, 5.08], [0.43, 8.83, 7.43], [7.04, 7.11, 6.35], [1.75, 13.08, 5.54], [3.65, 12.25, 11.8], [12.66, 0.21, 1.36], [7.5, 3.67, 3.83], [4.77, 1.69, 11.13], [14.23, 12.97, 12.96], [12.38, 3.08, 13.75], [0.49, 4.44, 1.32], [12.66, 8.58, 4.54], [10.95, 4.85, 2.4], [1.01, 14.04, 9.61], [11.16, 4.78, 10.43], [6.85, 5.53, 10.26]], "Se": [[7.73, 8.72, 11.12], [5.2, 3.52, 12.87], [6.9, 12.09, 1.56], [3.54, 13.44, 9.37], [14.61, 2.1, 0.25], [3.82, 1.58, 6.02], [7.89, 1.1, 14.37], [12.71, 5.57, 14.48], [9.48, 5.28, 4.54], [12.81, 6.08, 7.9], [13.06, 10.03, 8.28], [2.07, 14.59, 3.39], [10.17, 1.92, 2.63], [12.0, 11.02, 3.96], [11.88, 10.89, 13.24], [1.23, 14.75, 12.11], [4.31, 9.89, 10.91], [8.76, 9.19, 0.16], [4.16, 0.07, 14.47], [6.16, 0.74, 3.06], [9.26, 13.7, 4.8], [7.91, 14.09, 8.42], [14.42, 8.89, 13.57], [6.78, 9.6, 5.67], [9.58, 3.9, 12.4], [1.74, 10.94, 8.06], [9.83, 11.55, 10.31], [4.21, 12.22, 5.29], [8.03, 2.38, 6.1], [0.62, 11.08, 4.31], [10.71, 12.69, 1.36], [3.26, 8.4, 5.69], [5.6, 7.28, 13.43], [13.56, 3.29, 11.48], [5.67, 8.7, 2.22]], "Te": [[3.17, 11.18, 0.26], [10.35, 8.51, 6.1], [1.71, 5.14, 6.34], [14.77, 12.97, 0.98], [1.85, 5.28, 13.72], [11.24, 7.46, 11.86], [13.38, 4.61, 4.12], [1.11, 7.83, 2.46], [9.08, 5.82, 8.61], [14.05, 2.21, 7.31], [11.47, 7.74, 2.09], [5.12, 6.95, 8.48], [12.12, 13.74, 7.45], [5.41, 5.47, 4.64], [6.45, 12.74, 12.24], [6.61, 2.79, 9.27], [10.31, 2.16, 8.98], [11.3, 0.02, 12.42], [8.11, 5.07, 0.91], [2.95, 3.44, 2.38], [13.22, 14.63, 4.03], [1.25, 7.49, 9.85], [2.56, 2.88, 9.81]]}}, "density": {"method": "The volume that VASP's r²SCAN+rVV10 gave after the learned potential's quench.", "known_error": "It was about 4% under the measured density in 32 chalcogenide glasses and films.", "g_per_cm3": 5.56}, "thermal_conductivity": {"method": "Calculated by the harmonic theory of Allen and Feldman, in r²SCAN+rVV10 without spin, by our plane-wave PAW DFT code. That relaxed the cell's atoms again at its volume, to 0.003 eV/Å, and found its force constants by perturbation theory, at 300 eV and Γ. They were interpolated to 4×4×4 wavevectors, with the long-ranged forces of the Born charges. A mode's diffusivity sums its couplings to the others by the heat flux, and we gave that sum's delta function a Gaussian's standard deviation of 0.3 meV, which is four spacings of the lower half of the modes. The modes have Bose–Einstein statistics, and the structure is frozen at every temperature. Anharmonicity, the long free paths of sound waves, any electrons' heat and a film's interfaces are left out.", "known_error": "It usually reads low, and it failed its check on changes. For about 35 chalcogenide glasses and films at room temperature, it gave a median of about 0.75 of the measured value, and 0.6 to 1.15 for eight in ten. Most bulk selenides read about 0.7, as did Ge₂Sb₂Te₅, the best-measured film, while one laboratory's films and two Te-rich glasses mostly read high. It followed the changes among bulk Ge–Ga–Se glasses, but among like tellurides it did worse than assuming none. Other temperatures are unchecked, and many such glasses soften or crystallise below 600 K.", "at_300_k_w_per_m_k": 0.167, "along_x_y_and_z_at_300_k_w_per_m_k": [0.156, 0.178, 0.166], "by_temperature_w_per_m_k": {"100 K": 0.153, "150 K": 0.161, "200 K": 0.164, "250 K": 0.166, "300 K": 0.167, "400 K": 0.168, "500 K": 0.168, "600 K": 0.168}}, "dielectric_response": {"method": "Perturbation theory in r²SCAN+rVV10 by our DFT code, on one shifted k-point, with the ions' part from the harmonic modes at Γ. One soft mode can dominate that part in a cell.", "known_error": "These weren't checked against measurements, and defect levels in a quenched cell's gap can inflate them. In 99 chalcogenide cells the electronic constant was a median 6% above that of a method in VASP, and the static one 9%. In this cell, the program warned that the k-points may be too few for this response.", "electronic_dielectric_constant": 14.9, "static_dielectric_constant": 35.1, "mean_born_charges_e": {"Sb": 3.24, "Se": -2.5, "Te": -2.11}}, "notes_on_the_results": {"remarks": ["1 of the 6 melts showed Bragg peaks at first, and ended amorphous only when cooled again, faster."]}, "run_times": ["r²SCAN+rVV10 relaxation, perturbation theory with a field and Allen–Feldman sums in our DFT code (100 atoms): 2,954 s on 16 vCPUs (AMD EPYC)."]}